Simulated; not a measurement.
{"formula": "PdSeO4", "space_group": "C2/c", "property": "infrared spectrum", "method": {"name": "r²SCAN, from the harmonic vibrations at Γ and the Born charges", "program": "dft", "known_error": "In our tests of r²SCAN on 200 measured infrared and Raman lines of 41 crystals, half of the frequencies were within 1.6% and nine in ten within 7%, soft ones worst, but no intensity was compared with a measurement."}, "notes": ["By symmetry, the optical modes are 7Ag + 8Bg, seen in Raman spectra alone; and 9Au + 9Bu, seen in infrared spectra alone.", "Only a few kinds of bond are examined in naming a mode's motion, so it may also stretch others.", "The lines are at their harmonic, transverse frequencies. Stability away from Γ wasn't calculated. Intensities are areas, averaged over directions and for a mole of the formula as it's written. A relative one has the largest as 100, and is null where symmetry forbids the line. Brackets give the direction of the field that is absorbed. Only the main shares of the kinetic energy are given.", "The remaining notes are on the crystal's structure and ground state.", "In our tests on compounds of Rh, Ir, Pd, Pt or Au with oxygen or a halogen, the gap in r²SCAN was typically 30 to 50% narrower than HSE06's, which may itself be too wide."], "caution": "Some of these results are doubtful; see the notes after them.", "values": {"infrared_active_lines": 18, "strongest_line_cm-1": 764, "its_intensity_km_per_mol": 780, "total_intensity_km_per_mol": 2948, "highest_polar_longitudinal_frequency_cm-1": 858, "lines": [{"frequency_cm-1": 98, "symmetry": "Bg", "relative_intensity": null, "raman_active": true, "kinetic_energy": "O 71%, Se 29%", "motion": "shifts SeO₄ groups"}, {"frequency_cm-1": 99, "symmetry": "Bu (⊥ b)", "relative_intensity": 0, "raman_active": false, "kinetic_energy": "Pd 73%, O 22%"}, {"frequency_cm-1": 108, "symmetry": "Ag", "relative_intensity": null, "raman_active": true, "kinetic_energy": "Se 53%, O 47%", "motion": "shifts SeO₄ groups"}, {"frequency_cm-1": 115, "symmetry": "Au (∥ b)", "relative_intensity": 0, "raman_active": false, "kinetic_energy": "Pd 72%, O 19%"}, {"frequency_cm-1": 154, "symmetry": "Au (∥ b)", "relative_intensity": 0, "raman_active": false, "kinetic_energy": "Pd 79%, O 20%"}, {"frequency_cm-1": 159, "symmetry": "Bg", "relative_intensity": null, "raman_active": true, "kinetic_energy": "O 78%, Se 22%", "motion": "turns SeO₄ groups"}, {"frequency_cm-1": 181, "symmetry": "Bu (⊥ b)", "relative_intensity": 2, "raman_active": false, "kinetic_energy": "O 84%", "motion": "turns SeO₄ groups"}, {"frequency_cm-1": 194, "symmetry": "Bg", "relative_intensity": null, "raman_active": true, "kinetic_energy": "Se 64%, O 36%", "motion": "shifts SeO₄ groups"}, {"frequency_cm-1": 204, "symmetry": "Bu (⊥ b)", "relative_intensity": 2, "raman_active": false, "kinetic_energy": "O 81%, Pd 16%", "motion": "turns SeO₄ groups"}, {"frequency_cm-1": 238, "symmetry": "Au (∥ b)", "relative_intensity": 4, "raman_active": false, "kinetic_energy": "Pd 58%, O 36%"}, {"frequency_cm-1": 254, "symmetry": "Bg", "relative_intensity": null, "raman_active": true, "kinetic_energy": "O 77%, Se 23%", "motion": "turns SeO₄ groups"}, {"frequency_cm-1": 255, "symmetry": "Ag", "relative_intensity": null, "raman_active": true, "kinetic_energy": "O 93%", "motion": "bends SeO₄ groups"}, {"frequency_cm-1": 272, "symmetry": "Bu (⊥ b)", "relative_intensity": 2, "raman_active": false, "kinetic_energy": "Pd 47%, Se 39%"}, {"frequency_cm-1": 279, "symmetry": "Au (∥ b)", "relative_intensity": 0, "raman_active": false, "kinetic_energy": "O 92%", "motion": "bends SeO₄ groups"}, {"frequency_cm-1": 302, "symmetry": "Bu (⊥ b)", "relative_intensity": 4, "raman_active": false, "kinetic_energy": "Pd 44%, Se 36%, O 20%"}, {"frequency_cm-1": 305, "symmetry": "Au (∥ b)", "relative_intensity": 5, "raman_active": false, "kinetic_energy": "O 67%, Se 28%", "motion": "bends SeO₄ groups"}, {"frequency_cm-1": 318, "symmetry": "Ag", "relative_intensity": null, "raman_active": true, "kinetic_energy": "O 84%, Se 16%", "motion": "bends SeO₄ groups"}, {"frequency_cm-1": 408, "symmetry": "Ag", "relative_intensity": null, "raman_active": true, "kinetic_energy": "O 97%", "motion": "turns SeO₄ groups"}, {"frequency_cm-1": 474, "symmetry": "Au (∥ b)", "relative_intensity": 5, "raman_active": false, "kinetic_energy": "O 73%, Pd 25%", "motion": "stretches Pd–O"}, {"frequency_cm-1": 487, "symmetry": "Bg", "relative_intensity": null, "raman_active": true, "kinetic_energy": "O 91%", "motion": "bends SeO₄ groups"}, {"frequency_cm-1": 495, "symmetry": "Ag", "relative_intensity": null, "raman_active": true, "kinetic_energy": "O 97%", "motion": "bends SeO₄ groups"}, {"frequency_cm-1": 497, "symmetry": "Bu (⊥ b)", "relative_intensity": 29, "raman_active": false, "kinetic_energy": "O 84%", "motion": "bends SeO₄ groups"}, {"frequency_cm-1": 514, "symmetry": "Bg", "relative_intensity": null, "raman_active": true, "kinetic_energy": "O 88%", "motion": "bends SeO₄ groups"}, {"frequency_cm-1": 535, "symmetry": "Au (∥ b)", "relative_intensity": 3, "raman_active": false, "kinetic_energy": "O 89%", "motion": "bends SeO₄ groups"}, {"frequency_cm-1": 555, "symmetry": "Bu (⊥ b)", "relative_intensity": 51, "raman_active": false, "kinetic_energy": "O 80%", "motion": "bends SeO₄ groups"}, {"frequency_cm-1": 759, "symmetry": "Au (∥ b)", "relative_intensity": 19, "raman_active": false, "kinetic_energy": "O 91%", "motion": "stretches Se–O"}, {"frequency_cm-1": 764, "symmetry": "Bu (⊥ b)", "relative_intensity": 100, "raman_active": false, "kinetic_energy": "O 81%, Se 19%", "motion": "stretches Se–O antisymmetrically"}, {"frequency_cm-1": 768, "symmetry": "Ag", "relative_intensity": null, "raman_active": true, "kinetic_energy": "O 92%", "motion": "stretches Se–O"}, {"frequency_cm-1": 775, "symmetry": "Au (∥ b)", "relative_intensity": 56, "raman_active": false, "kinetic_energy": "O 88%", "motion": "stretches Se–O"}, {"frequency_cm-1": 791, "symmetry": "Bu (⊥ b)", "relative_intensity": 95, "raman_active": false, "kinetic_energy": "O 82%, Se 18%", "motion": "stretches Se–O antisymmetrically"}, {"frequency_cm-1": 796, "symmetry": "Ag", "relative_intensity": null, "raman_active": true, "kinetic_energy": "O 90%", "motion": "stretches Se–O"}, {"frequency_cm-1": 802, "symmetry": "Bg", "relative_intensity": null, "raman_active": true, "kinetic_energy": "O 78%, Se 22%", "motion": "stretches Se–O antisymmetrically"}, {"frequency_cm-1": 852, "symmetry": "Bg", "relative_intensity": null, "raman_active": true, "kinetic_energy": "O 81%, Se 19%", "motion": "stretches Se–O antisymmetrically"}]}, "structure": {"cell": {"a": 7.961, "b": 5.883, "c": 7.925, "beta": 96.81}, "sites": [["Pd", "4c", 0.25, 0.25, 0], ["Se", "4e", 0, 0.0712, 0.25], ["O", "8f", 0.0186, 0.2311, 0.0799], ["O", "8f", 0.1766, 0.0809, 0.7827]], "relaxed_in": "r²SCAN", "starting_structure": "a calculated one from the Materials Project"}, "ground_state": {"method": "r²SCAN", "program": "dft", "energy_above_hull_meV_per_atom": 77, "magnetic_order": "none"}, "notes_on_the_results": {"notes": ["The second strongest line, at 791 cm⁻¹, is 95% as strong as the strongest, so a small error could make them change places.", "The Born charges, as means over directions and each element's atoms, are 1.73 for Pd, 4.07 for Se and −1.45 for O. A line's dipole needn't follow from the mean Born charges, since their principal values run from 0.37 to 2.65 for Pd and from −2.75 to −0.64 for O.", "The remaining notes are on the crystal's structure and ground state.", "Learned potentials relaxed some other structures of this formula and put them higher, and DFT didn't calculate them, so one may still be lower."]}, "run_times": {"this_property": ["r²SCAN DFPT Γ-point phonons, permittivity and Born charges with their ground state (12 atoms, 96 k-points, further k-points of its own for the field's response): 41 s on 16 vCPUs (Intel Xeon)."]}}